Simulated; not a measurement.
{"formula": "Au4Bi", "space_group": "Imma", "property": "orbital make-up of the electronic states", "method": {"name": "r²SCAN, with Löwdin's projections of the states", "program": "our DFT code", "known_error": "In our tests on 61 crystals, our DFT code and VASP agreed within 0.05 eV on a centre and 1 point on a share nine times in ten, but another choice of orbitals often changes a share by 10 to 60% of itself, and typically moves a centre by 0.1 eV, or by 0.3 for an early metal's d and 0.7 for a metal's p."}, "notes": ["Our DFT code projects the states on free atoms' orbitals, made orthogonal by Löwdin's method, and our own script averages over energy, so counts and shares are approximate.", "A shell's centre is the mean energy of the middle 80% of its filled states, over all its element's atoms, and its marks are the means around their 10% and 90% points. Its count includes its share of the bonds, so a formally empty shell has one too.", "Energies are from the Fermi level, and states are counted down to −12 eV, or −17 for Bi 6s and Bi 6p. A shell may have gaps between its marks, so its centre is a mean and needn't be a level. Weight in a distant band can pull a mark far out, and the centre too.", "Densities of states are of both spins, and are converged to about 5%, except beside narrow peaks and in dips. Those at the Fermi level are averaged over about 0.1 eV, so beside a steep edge they take in its tail.", "These states are calculated without spin–orbit coupling, which would split Au 5d and Bi 6p."], "caution": "Some of these results are doubtful; see the notes after them.", "values": {"filled_shells": {"Au 5d": {"electrons_per_atom": 9.7, "centre_eV": -4.27, "lower_mark_eV": -6.0, "upper_mark_eV": -2.5}, "Bi 6s": {"electrons_per_atom": 2.0, "centre_eV": -11.02, "lower_mark_eV": -12.5, "upper_mark_eV": -3.4}, "Bi 6p": {"electrons_per_atom": 3.2, "centre_eV": -3.93, "lower_mark_eV": -7.0, "upper_mark_eV": -0.6}}, "states_at_the_fermi_level_per_eV_per_atom": 0.29, "mean_states_per_eV_per_atom_in_ranges_from_the_fermi_level": {"−1.5 to 0 eV": 0.34, "−0.3 to 0 eV": 0.3, "0 to 0.3 eV": 0.28, "0 to 1.5 eV": 0.3}, "shares_at_the_fermi_level_percent": {"Bi 6p": 31, "Au 5d": 19, "Bi 6s": 2, "the rest": 49}, "states_at_the_fermi_level_per_eV_per_atom_of_its_element": {"Au 5d": 0.069, "Bi 6s": 0.03, "Bi 6p": 0.45}}, "structure": {"cell": {"a": 4.805, "b": 5.894, "c": 14.223}, "sites": [["Au", "4a", 0, 0, 0], ["Au", "4e", 0, 0.25, 0.3692], ["Au", "8h", 0, -0.0008, 0.8045], ["Bi", "4e", 0, 0.25, 0.586]], "relaxed_in": "r²SCAN", "starting_structure": "a calculated one from the Alexandria database"}, "ground_state": {"method": "r²SCAN", "program": "our DFT code", "energy_above_hull_meV_per_atom": 86, "magnetic_order": "none"}, "notes_on_the_results": {"notes": ["Within 1.5 eV of the Fermi level the density of states, per eV and atom and averaged over about 0.1 eV, is highest (0.44) at the lower end of that range. Within 1.5 eV of the Fermi level it is lowest (0.28) at +0.80 eV.", "The rest of the states lies in shells that aren't named, such as most elements' outer s, or in no orbital, as between the atoms. At the Fermi level it is so large that the named shells are a poor description. Most metals' empty p shells aren't projected on, so their neighbours' counts and shares take in part of that weight.", "The remaining notes are on the crystal's structure and ground state.", "Started from a learned potential's guess instead, DFT relaxes the crystal into another form, with space group Imma and 20.60 Å³ per atom, which is 34 meV per atom lower, and which the energy above the hull doesn't count."]}, "run_times": {"this_property": ["Our DFT code, r²SCAN single point with density of states (10 atoms, 8×8×8 k-mesh, 15×15×15 k-mesh for the density of states): 59 s on 16 vCPUs (Intel Xeon)."]}}